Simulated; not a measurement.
{"formula": "Nb3O7F", "space_group": "Pnma", "property": "electric field gradients and quadrupole couplings", "method": {"name": "r²SCAN", "program": "dft", "known_error": "In our tests on 74 crystals, 83 quadrupole couplings of various elements lay typically 10% from the measured ones, and within 25% four times in five, though small ones can be far off."}, "notes": ["The gradients are for atoms at rest. Vzz is the tensor's principal value of largest size. A coupling is the size of eQVzz/h, for the isotope's tabulated quadrupole moment Q (Stone, IAEA, INDC(NDS)-0833, 2021). A site's number counts its element's sites in the structure's order.", "The remaining notes are on the crystal's structure and ground state.", "The gap in r²SCAN is typically 20 to 30% too narrow, by our tests."], "caution": "The crystal's structure or ground state is in some doubt; see the notes after the results.", "values": {"sites": {"Nb1": {"Vzz_1e21_V_per_m2": -12.8, "asymmetry": 0.06, "Vzz_axis": "towards a neighbouring O", "isotope": "93Nb", "quadrupole_coupling_size_MHz": 99.1, "highest_NQR_line_MHz": 16.5}, "Nb2": {"Vzz_1e21_V_per_m2": 4.67, "asymmetry": 0.6, "Vzz_axis": "at 70° to its shortest bond (to O)", "isotope": "93Nb", "quadrupole_coupling_size_MHz": 36.1, "highest_NQR_line_MHz": 5.84}, "O1": {"Vzz_1e21_V_per_m2": -1.2, "asymmetry": 0.01, "isotope": "17O", "quadrupole_coupling_size_MHz": 0.743, "highest_NQR_line_MHz": 0.223}, "O2": {"Vzz_1e21_V_per_m2": -1.35, "asymmetry": 0.6, "isotope": "17O", "quadrupole_coupling_size_MHz": 0.833, "highest_NQR_line_MHz": 0.236}, "O3": {"Vzz_1e21_V_per_m2": 1.77, "asymmetry": 0.43, "isotope": "17O", "quadrupole_coupling_size_MHz": 1.1, "highest_NQR_line_MHz": 0.318}, "O4": {"Vzz_1e21_V_per_m2": 3.55, "asymmetry": 0.45, "isotope": "17O", "quadrupole_coupling_size_MHz": 2.2, "highest_NQR_line_MHz": 0.635}, "F": {"Vzz_1e21_V_per_m2": 8.31, "asymmetry": 0.18}}}, "structure": {"cell": {"a": 15.712, "b": 10.428, "c": 3.798}, "sites": [["Nb", "4c", 0.0415, 0.25, 0.0326], ["Nb", "8d", 0.1652, 0.5542, 0.0008], ["O", "4c", 0.0287, 0.25, 0.5109], ["O", "8d", 0.0616, 0.6236, 0.9957], ["O", "8d", 0.1231, 0.1134, 0.0054], ["O", "8d", 0.2026, 0.5482, 0.5018], ["F", "4c", 0.2883, 0.25, 0.5037]], "relaxed_in": "r²SCAN", "starting_structure": "a calculated one from the Alexandria database"}, "ground_state": {"method": "r²SCAN", "program": "dft", "energy_above_hull_meV_per_atom": 28, "magnetic_order": "none"}, "notes_on_the_results": {"notes": ["By Löwdin's projections, Nb1's d orbitals hold 2.95 electrons, and dxy + dx²−y² − (dxz + dyz)/2 − dz² is −0.10, with z along the axis of Vzz; Nb2's d orbitals hold 2.98 electrons, and dxy + dx²−y² − (dxz + dyz)/2 − dz² is +0.07, with z along the axis of Vzz. These counts move charge from anions to cations, so they compare only between sites with like neighbours, and to about 0.03 electron. A positive imbalance makes Vzz more positive, but uneven p orbitals, which aren't counted, often outweigh it.", "The remaining notes are on the crystal's structure and ground state.", "Another structure of this formula, one built by analogy with a form of Np₃O₇F, in space group Cm, lies 26 meV per atom below the crystal."]}, "run_times": {"this_property": ["r²SCAN single point with electric field gradients (44 atoms, 60 k-points): 29 s on 16 vCPUs (Intel Xeon).", "r²SCAN single point (44 atoms, 60 k-points): 17 s on 16 vCPUs (AMD EPYC).", "Together these used 12 vCPU-minutes."]}}